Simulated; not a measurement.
{"formula": "Cs2EuF6", "space_group": "P-3m1", "property": "Mössbauer parameters", "of": {"nucleus": "151Eu"}, "method": {"name": "r²SCAN", "program": "dft", "known_error": "In our tests its isomer shifts missed 26 measured ones by 1.3 mm/s on average, of a range of 14."}, "notes": ["The parameters are for atoms at rest. Velocities are for the γ ray of 21.54 keV. The coupling is eQVzz, for the ground level's tabulated quadrupole moment Q of +903 mb (Stone, IAEA, INDC(NDS)-0833, 2021).", "The isomer shift is against EuF₃, from the density at the nucleus by a straight line that is fitted to the measured shifts of 26 sites. It spreads the shifts of Eu(II) about half as widely again as they are measured. For Eu(III) it has held only in oxides and a fluoride. Beside Cl and Br, r²SCAN left that ion partly divalent, and its shift 4 mm/s too low. We haven't compared this nucleus's calculated couplings with measured ones.", "Spin–orbit coupling is left out, which can move the gradients at and beside Eu. In our tests it moved some heavy elements' by next to nothing, and Bi's in Bi₂Se₃ by over half.", "The gradients are those of the magnetic state, whose order, uneven filling of the orbitals or slight distortion can give a site a gradient or an asymmetry that the structure's symmetry forbids.", "The remaining notes are on the crystal's structure and ground state.", "r²SCAN puts Eu's filled 4f levels too high, which narrows the gap of a compound of divalent Eu or closes it, and its volume can be 5% too small. It also binds trivalent Eu too weakly, by about 0.6 eV for each Eu atom beyond its usual error, in our test against measurement.", "Beside the open 4f shell of trivalent Ce, Eu or Yb, the gap in r²SCAN usually opens at the 4f levels, and was 4 to 8 times too narrow in our tests on five oxides.", "r²SCAN can choose the wrong magnetic order, or give one to a crystal that really has none."], "caution": "The crystal's structure or ground state is in some doubt; see the notes after the results.", "structure": {"cell": {"a": 6.56, "c": 4.902}, "sites": [["Cs", "2d", "1/3", "2/3", 0.2938], ["Eu", "1a", 0, 0, 0], ["F", "6i", 0.1602, 0.8398, 0.7727]], "relaxed_in": "r²SCAN", "starting_structure": "a calculated one from the Alexandria database"}, "values": {"sites": {"Eu": {"isomer_shift_mm_per_s": 10.4, "quadrupole_coupling_mm_per_s": null}}}, "ground_state": {"method": "r²SCAN", "program": "dft", "energy_above_hull_meV_per_atom": 0, "magnetic_order": "ferromagnetic", "kind_of_order_is_decided_in_this_method": false}, "notes_on_the_results": {"notes": ["At Eu the calculation gives a quadrupole coupling eQVzz of +22.51 mm/s, from Vzz = +17.9 at 72° to its shortest bond (to F) and η = 0.94, with Vzz in 10²¹ V/m².", "No quadrupole coupling is given as a value, since the f shell isn't half full, and this calculation can't be relied on for which of its orbitals are filled.", "No hyperfine field is given, since in our tests at Eu and Gd its contact part was 3 to 8 times the whole measured field.", "The remaining notes are on the crystal's structure and ground state.", "Learned potentials relaxed some other structures of this formula and put them higher, and DFT didn't calculate them, so one may still be lower.", "Its Eu has a moment of about 6 μB, which marks it as trivalent, or nearly so. The real trivalent ion has no moment in its ground state, since its orbital moment, which is left out here, cancels its spin. r²SCAN also puts its one empty majority-spin 4f level at or just above the Fermi level, which closes any real gap or makes it far too narrow.", "The magnetic order is undecided, since the lowest states are too close to rank with confidence.", "A distortion to a lower symmetry strains the crystal by up to 1.1% and shifts atoms by up to 0.06 Å, which is averaged out in the structure that is given."]}, "run_times": {"this_property": ["r²SCAN single point with electric field gradients (18 atoms, 144 k-points, spin-polarised): 60 s on 16 vCPUs (Intel Xeon)."]}}